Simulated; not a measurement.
{"formula": "NaU2Se6", "space_group": "Immm", "property": "electric field gradients and quadrupole couplings", "method": {"name": "r²SCAN+rVV10", "program": "dft", "known_error": "In our tests on 74 crystals, none a known magnet or with a U, 83 quadrupole couplings lay typically 10% from the measured ones, but small ones can be far off, and in four salts with nearly degenerate d orbitals Fe's Mössbauer splittings were mostly 1.6 to 3 times too large."}, "notes": ["The gradients are for atoms at rest. Vzz is the tensor's principal value of largest size. A coupling is the size of eQVzz/h, for the isotope's tabulated quadrupole moment Q (Stone, IAEA, INDC(NDS)-0833, 2021). A site's number counts its element's sites in the structure's order.", "Spin–orbit coupling is left out, which can move the gradients at and beside U. In our tests it moved some heavy elements' by next to nothing, and Bi's in Bi₂Se₃ by over half.", "The gradients are those of the magnetic state, whose order, uneven filling of the orbitals or slight distortion can give a site a gradient or an asymmetry that the structure's symmetry forbids. Where it makes a site's atoms differ, the largest is given. An NQR line leaves out the hyperfine field of that order, which would split it.", "The remaining notes are on the crystal's structure and ground state.", "A partly filled 5f shell has several states in r²SCAN, and a calculation can end in one that is up to 0.1 eV per atom above the lowest, with another gap and another ranking of the magnetic orders.", "The ground state's moments on uranium are the spins alone, without the orbital moments that spin–orbit coupling brings. The real moments on uranium, and their order, may be quite different, or they may vanish.", "r²SCAN puts the filled 5f levels of uranium too high and the empty ones too low, which can close a gap.", "r²SCAN+rVV10 can give a metal moments that are too large, or that the real one lacks, and can choose the wrong order."], "caution": "Some of these results are doubtful; see the notes after them.", "values": {"sites": {"Na": {"Vzz_1e21_V_per_m2": 0.15, "asymmetry": 0.94, "Vzz_axis": "along b", "isotope": "23Na", "quadrupole_coupling_size_MHz": 0.368, "highest_NQR_line_MHz": 0.209}, "U": {"Vzz_1e21_V_per_m2": null}, "Se1": {"Vzz_1e21_V_per_m2": 1.21, "asymmetry": 0.13}, "Se2": {"Vzz_1e21_V_per_m2": 41.2, "asymmetry": 0.08}}}, "structure": {"cell": {"a": 4.033, "b": 5.519, "c": 20.512}, "sites": [["Na", "2a", 0, 0, 0], ["U", "4j", 0.5, 0, 0.3262], ["Se", "4i", 0, 0, 0.2261], ["Se", "8l", 0, 0.2453, 0.4058]], "relaxed_in": "r²SCAN+rVV10", "starting_structure": "a calculated one from the Open Quantum Materials Database"}, "ground_state": {"method": "r²SCAN+rVV10", "program": "dft", "energy_above_hull_meV_per_atom": 7, "magnetic_order": "antiferromagnetic", "kind_of_order_is_decided_in_this_method": false}, "notes_on_the_results": {"notes": ["In 10²¹ V/m², Vzz comes out as +13.6 (asymmetry 0.68) at U. That isn't given as a value, since the f shell may be partly filled, and this calculation can't be relied on for which of its orbitals are filled.", "At Se1 and Se2, a coarser mesh of k-points may change the gradient by up to a quarter, or by 0.04 × 10²¹ V/m² where it is small.", "Where the asymmetry is near 1, Vzz's sign and axis say little.", "The remaining notes are on the crystal's structure and ground state.", "The magnetic order is undecided, since the lowest states are too close to rank with confidence.", "Spin–orbit coupling takes the ground state's density of states at the Fermi level from 0.12 to 0.20 per eV per atom."]}, "run_times": {"this_property": ["r²SCAN+rVV10 single point with electric field gradients, 2 runs (18 atoms, spin-polarised): 88 s (200 k-points) and 7.5 min (468 k-points) on 16 vCPUs."]}}